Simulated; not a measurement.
{"formula": "YZnPO", "space_group": "R-3m", "property": "electric field gradients and quadrupole couplings", "method": {"name": "r²SCAN", "program": "dft", "known_error": "In our tests on 74 crystals, 83 quadrupole couplings of various elements lay typically 10% from the measured ones, and within 25% four times in five, though small ones can be far off."}, "notes": ["The gradients are for atoms at rest. Vzz is the tensor's principal value of largest size. A coupling is the size of eQVzz/h, for the isotope's tabulated quadrupole moment Q (Stone, IAEA, INDC(NDS)-0833, 2021).", "The remaining notes are on the crystal's structure and ground state.", "The gap in r²SCAN is typically 20 to 30% too narrow, by our tests."], "caution": "The crystal's structure or ground state is in some doubt; see the notes after the results.", "values": {"sites": {"Y": {"Vzz_1e21_V_per_m2": -0.028, "asymmetry": 0.0}, "Zn": {"Vzz_1e21_V_per_m2": 3.58, "asymmetry": 0.0, "Vzz_axis": "along c (towards a neighbouring P)", "isotope": "67Zn", "quadrupole_coupling_size_MHz": 10.6, "highest_NQR_line_MHz": 3.17}, "P": {"Vzz_1e21_V_per_m2": 0.78, "asymmetry": 0.0}, "O": {"Vzz_1e21_V_per_m2": -1.83, "asymmetry": 0.0, "isotope": "17O", "quadrupole_coupling_size_MHz": 1.14, "highest_NQR_line_MHz": 0.341}}}, "structure": {"cell": {"a": 3.875, "c": 30.299}, "sites": [["Y", "6c", 0, 0, 0.1203], ["Zn", "6c", 0, 0, 0.3037], ["P", "6c", 0, 0, 0.3877], ["O", "6c", 0, 0, 0.1945]], "relaxed_in": "r²SCAN", "starting_structure": "a calculated one from the Materials Project"}, "ground_state": {"method": "r²SCAN", "program": "dft", "energy_above_hull_meV_per_atom": 0, "magnetic_order": "none"}, "notes_on_the_results": {"notes": ["The remaining notes are on the crystal's structure and ground state.", "Learned potentials relaxed some other structures of this formula and put them higher, and DFT didn't calculate them, so one may still be lower."]}, "run_times": {"this_property": ["r²SCAN single point with electric field gradients (8 atoms, 432 k-points): 6 s on 4 vCPUs (AMD EPYC)."]}}